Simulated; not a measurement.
{"formula": "K3SmGa3B12S12I", "space_group": "P6_322", "property": "the band gap in LAK, TASK, mTASK or HLE17, semilocal stand-ins for a hybrid", "method": {"name": "a meta-GGA made for gaps, starting from the crystal as relaxed in r²SCAN", "program": "VASP 6.6.1", "settings": {"functional": "HLE17"}, "run_in": "HLE17", "in_general": "Each meta-GGA is self-consistent on the ground state's structure and magnetic order, without spin–orbit coupling. Against measured gaps, our mean signed errors for s–p semiconductors and for insulators over 4.5 eV were: TASK +0.1 and −0.5 eV, mTASK +0.4 and +0.5, LAK −0.2 and −2.4, HLE17 −0.3 and −1.7, and r²SCAN −0.6 and −2.5. All were low for oxides with empty d shells, and TASK averaged −0.7 in oxides and fluorides. VASP gives the levels, and our own scripts find the band edges. Any check in GPAW calls Libxc through a wrapper of our own for LAK and HLE17, and makes some of its PAW files afresh.", "caveats": ["HLE17's authors scaled its exchange and correlation empirically, partly to match semiconductors' measured band gaps, and this crystal may have been among those used.", "Our PAW files hold the 4f electrons of Sm in the core, as those of a trivalent ion, so its 4f moments and levels are left out unless a method treats that shell by name."]}, "structure": {"cell": {"a": 12.94, "c": 9.311}, "sites": [["K", "6g", 0.782, 0, 0], ["Sm", "2c", "1/3", "2/3", 0.25], ["Ga", "6g", 0.4601, 0, 0], ["B", "12i", 0.2047, 0.5365, 0.7842], ["B", "12i", 0.2527, 0.5889, 0.6064], ["S", "12i", 0.0671, 0.3936, 0.8212], ["S", "12i", 0.1589, 0.5072, 0.447], ["I", "2b", 0, 0, 0.25]], "relaxed_in": "r²SCAN", "starting_structure": "a measured one from the Crystallography Open Database"}, "values": {"band_gap_in_HLE17_in_eV": 2.85, "excess_of_the_least_direct_gap_over_the_band_gap_in_HLE17_in_eV": 0}, "notes_on_the_results": {"notes": ["Band gap in HLE17, by VASP, on the structure that r²SCAN gave: 2.85 eV, direct, at Γ.", "Band gap in r²SCAN itself, by our DFT code in the ground state: 2.78 eV, direct, at Γ."]}, "run_times": {"this_calculation": ["VASP, HLE17 ground state and band-edge search (64 atoms, 12 k-points): 81 min on 16 vCPUs (AMD EPYC)."]}}